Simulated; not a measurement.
{"formula": "C6H11Cl2N3O10", "space_group": "P-1", "property": "effective masses", "method": {"name": "r²SCAN+rVV10 without spin–orbit coupling or phonons, as the bare bands' conductivity masses, averaged over each edge's carriers at 300 K", "program": "The DFT code and BoltzTraP2 26.3.1"}, "notes": ["A carrier's mass is the harmonic mean over directions.", "The distance to the next band is the least at one k-point, among the states within 0.1 eV of the edge.", "A density-of-states mass gives the effective density of states at 300 K, and can lie under the conductivity mass where a band isn't parabolic.", "Values are capped at 50 mₑ. A heavier mass is only rough, and the interpolation's noise can make it far too light.", "Coordinates of k are in the reciprocal axes of the conventional cell.", "The remaining notes are on the crystal's structure and ground state.", "In a crystal of molecules, the gap in r²SCAN+rVV10 was typically 35 to 45% narrower than by G₀W₀ in our tests."], "values": {"electron_mass_mₑ": 18, "electron_masses_by_direction_mₑ": {"at 2° from b": 6.7, "at 2° from the normal to the ab plane": "over 50", "at 2° from the normal to the bc plane": "over 50"}, "electron_density_of_states_mass_mₑ": 13, "effective_density_of_conduction_states_at_300_K_per_cm3": 1.2e+21, "conduction_bottom_at": "zone-boundary point k = (0, 0, 0.5)", "distance_to_the_next_conduction_band_eV": 0.03, "hole_mass_mₑ": "over 50", "hole_masses_by_direction_mₑ": {"at 24° from a": 42, "at 6° from the normal to the ac plane": "over 50", "at 11° from [10−1]": "over 50"}, "hole_density_of_states_mass_mₑ": 21, "effective_density_of_valence_states_at_300_K_per_cm3": 2.4e+21, "valence_top_at": "zone-boundary point k = (0.5, 0.5, 0.5)", "distance_to_the_next_valence_band_eV": 0.0}, "structure": {"cell": {"a": 7.251, "b": 8.244, "c": 10.907, "alpha": 81.34, "beta": 89.41, "gamma": 74.74}, "sites": [["C", "2i", 0.0458, 0.2158, 0.4859], ["C", "2i", 0.0911, 0.6761, 0.4533], ["C", "2i", 0.1297, 0.2983, 0.7105], ["C", "2i", 0.142, 0.3603, 0.8314], ["C", "2i", 0.2264, 0.1466, 0.5411], ["C", "2i", 0.27, 0.1886, 0.6545], ["H", "2i", 0.0096, 0.1871, 0.3972], ["H", "2i", 0.1494, 0.5661, 0.2959], ["H", "2i", 0.2372, 0.62, 0.487], ["H", "2i", 0.2078, 0.7618, 0.0164], ["H", "2i", 0.2173, 0.7281, 0.88], ["H", "2i", 0.2366, 0.3056, 0.0783], ["H", "2i", 0.2836, 0.4839, -0.0017], ["H", "2i", 0.3338, 0.0606, 0.495], ["H", "2i", 0.4121, 0.1366, 0.696], ["H", "2i", 0.4153, 0.1914, 0.8822], ["H", "2i", 0.4654, 0.3096, 0.0409], ["O", "2i", 0.0085, 0.468, 0.8641], ["O", "2i", 0.0847, 0.8905, 0.1284], ["O", "2i", 0.0891, 0.1661, 0.1628], ["O", "2i", 0.252, 0.9244, 0.3042], ["O", "2i", 0.2859, 0.6934, 0.9596], ["O", "2i", 0.2847, 0.6436, 0.7086], ["O", "2i", 0.3696, 0.9799, 0.1024], ["O", "2i", 0.3952, 0.4988, 0.2268], ["O", "2i", 0.4667, 0.3637, 0.4348], ["O", "2i", 0.5094, 0.802, 0.7273], ["N", "2i", 0.0449, 0.6384, 0.345], ["N", "2i", 0.3055, 0.2914, 0.8988], ["N", "2i", 0.3218, 0.3501, 0.0121], ["Cl", "2i", 0.1989, 0.9895, 0.1759], ["Cl", "2i", 0.4828, 0.6471, 0.6926]], "relaxed_in": "r²SCAN+rVV10", "starting_structure": "a measured one from the Crystallography Open Database"}, "ground_state": {"method": "r²SCAN+rVV10", "program": "dft", "energy_above_hull_meV_per_atom": 677, "magnetic_order": "none"}, "notes_on_the_results": {"notes": ["Electrons, whose edge lies at the zone-boundary point k = (0, 0, 0.5): 6.70 mₑ at 2° from b, 92 at 2° from the normal to the ab plane and 210 at 2° from the normal to the bc plane, with a harmonic mean of 18.2. Their density-of-states mass, with all bands and valleys, is 13.0 mₑ. At the edge's own wavevector, the next band lies 0.21 eV higher. Among the states within 0.1 eV of the edge, that vertical distance falls to about 0.03 eV.", "Holes, whose edge lies at the zone-boundary point k = (0.5, 0.5, 0.5): 42.0 mₑ at 24° from a, 68 at 6° from the normal to the ac plane and 130 at 11° from [10−1], with a harmonic mean of 65. Their density-of-states mass, with all bands and valleys, is 21.2 mₑ. At the edge's own wavevector, the next band lies 0.04 eV lower. Among the states within 0.1 eV of the edge, that vertical distance falls to zero."], "on_the_method": {"known_error": "We have no test on crystals of molecules or on bands as narrow as its electrons' and holes', whose masses depend strongly on the functional, and whose real carriers often hop as small polarons."}}, "run_times": {"this_property": ["r²SCAN+rVV10 single point with band energies, 4 runs (64 atoms, 18 k-points): from 18 s (bands at 46 k-points) to 2.5 min (bands at 320 k-points) on 16 vCPUs (Intel Xeon), summing to 6.0 min.", "BoltzTraP2, band interpolation and Boltzmann transport (64 atoms, 15 bands, 312 irreducible k-points): 4 s on 4 vCPUs (Intel Xeon).", "Together these used 96 vCPU-minutes."]}}